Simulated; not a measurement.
{"formula": "CdTe", "space_group": "F-43m", "property": "a dopant's or impurity's charge states, levels and formation energy", "of": {"defect": "Re on Cd's site"}, "series": ["Guests on Cd's site in CdTe (F-43m)", "Re on Cd's site in different crystals"], "results": {"r²SCAN+rVV10": {"method": {"name": "r²SCAN+rVV10 supercell at one k-point, searched from several starting structures in PBEsol, corrected for its size, and set against HSE06's band edges, with the energies of the states that are stable or nearly so from a larger supercell of 128 atoms at four k-points", "program": "VASP 6.6.1 for the supercells and the alignment of the band edges, and our DFT code for the host's permittivities, gap in HSE06 and competing phases, with our own scripts for the search, the relaxations and the size correction", "known_error": "As it's run here, against 33 measured levels of 4d and 5d metals on a site (21 in Si or Ge), this method was 0.18 eV off on average, or 14% of the gap (35% at worst), and mostly too high, where guessing mid-gap is 26% off. Any that it didn't find in the gap (5) count as at its edge. That passed our mark. The tests of the method as it's run here weren't blind: the calculation, and our rules for which values count, were refined after results on those cases had been seen, though nothing was fitted to them. Formation energies were checked only for 8 interstitial 3d metals in Si, and were 0.43 eV (16%) from measured ones on average, and mostly too low.", "formation_energies": "They are VASP's, all raised by 0.10 eV, which is our DFT code's difference from it on single points at a charge of +1, each with its own elements. That is because VASP's PAW files here are lighter."}, "values": {"host_band_gap_in_HSE06_eV": 1.57, "stable_charges": [2, 1, 0], "further_charges_may_be_stable": true, "transition_levels": [{"charges": "+2/+1", "above_valence_band_eV": 0.31, "below_conduction_band_eV": 1.26}, {"charges": "+1/0", "rests_on": "the carrier's orbital in the distorted cell without it, which avoids self-interaction", "above_valence_band_eV": 1.25, "below_conduction_band_eV": 0.32, "kind": "electron localised at the defect"}], "formation_energy_with_fermi_level_at_valence_band_top_eV": {"+3": 2.43, "+2": 2.43, "+1": 2.74, "0": 3.99, "-1": 5.88}, "formation_energy_with_fermi_level_in_mid_gap_eV": 3.53, "growth_for_these_energies": {"favours_the_defect": "most", "chemical_potentials_from_elements_at_0_K_eV": {"Re": 0.0, "Cd": -0.79}, "in_equilibrium_with": ["elemental Re", "solid Re₂Te₅"]}, "unpaired_electrons": {"+2": null, "+1": 0, "0": 1}, "capture_of_a_carrier": {"charge_before": 0, "captures": "hole", "zero_phonon_line_eV": 1.25, "relaxation_energy_eV": 0.23, "mean_phonon_energy_meV": 13, "huang_rhys_factor": 17.0, "classical_barrier_to_nonradiative_capture_eV": 1.17, "emission_peak_if_radiative_eV": 1.03, "emission_width_at_300_K_eV": 0.26}}, "bader_charges": {"method": "Bader's partition of r²SCAN+rVV10's density in our DFT code, on VASP's structures and spins, in units of e. They are usually much smaller than formal charges.", "by_the_cell's_charge": {"+2": {"guest": 0.47, "atom_that_it_replaces": 0.61, "nearest_neighbours": [{"element": "Te", "count": 4, "mean_charge": -0.41, "in_the_perfect_crystal": -0.61}]}, "+1": {"guest": 0.4, "atom_that_it_replaces": 0.61, "nearest_neighbours": [{"element": "Te", "count": 4, "mean_charge": -0.45, "in_the_perfect_crystal": -0.61}]}}}, "second_code": {"method": "Our DFT code repeated the stable states in r²SCAN+rVV10 as single points on VASP's structures and spins, with its own PAW files and its own energies of the elements. It then searched each for a lower electronic state, with the spin free and the atoms held. The structures, the band edges, any change in a larger supercell and any hydrogen-like estimate are taken from the first calculation, so those aren't checked. For a localised carrier only the closed shell at its structure was repeated, since its energy is taken from that.", "levels_above_valence_band": {"(+2/+1)": {"VASP_eV": 0.31, "dft_eV": 0.34, "difference_as_percent_of_the_gap": 2.0}, "(+1/0)": {"VASP_eV": 1.25, "dft_eV": 1.26, "difference_as_percent_of_the_gap": 0.4}}, "formation_energy_from_the_elements_in_mid_gap": {"VASP_eV": 4.21, "dft_eV": 4.31, "difference_as_percent": 2.4}, "search_by_charge": {"+2": "It found no state more than 0.05 eV lower.", "+1": "It found no state more than 0.05 eV lower."}}, "g0w0": {"method": "Our DFT code ran G₀W₀ from r²SCAN, without spin–orbit coupling, on the host's own cell, with a k-mesh of 4×4×4, and on the defect's closed shells, with the supercell's 54 sites and one k-point. A closed shell's quasiparticle gives the level with the atoms held, and our own code corrects that for the cell's size, taking its charge as a point. VASP's energy of the relaxation that follows is added where an electron leaves, and subtracted where one arrives. A level that takes several electrons at once is the mean of its steps. These levels weren't converged in the cell's size or checked against measurements, and a d or f level can depend strongly on the functional from which G₀W₀ starts.", "host's_gap_eV": 1.75, "levels": {"(+2/+1)": {"r²SCAN+rVV10's_level_as_percent_of_HSE06's_gap": 20, "G₀W₀'s_level_above_its_valence_band_eV": 0.47, "as_percent_of_its_gap": 27, "steps": [{"from_charge": 1, "to_charge": 2, "G₀W₀'s_level_with_the_atoms_held_eV": 0.3, "r²SCAN+rVV10's_relaxation_energy_eV": 0.17}]}}}}, "HSE06": {"method": {"name": "HSE06 supercell at one k-point, with the atoms relaxed from where r²SCAN+rVV10 left them after a search in PBEsol, and also from where the other hybrid did, and corrected for its size, with r²SCAN+rVV10's changes of energy in a larger supercell of 128 atoms at four k-points", "program": "Our DFT code, after the semilocal runs in VASP 6.6.1, with our own scripts for the search, the relaxations and the size correction", "known_error": "As it's run here, against 33 measured levels of 4d and 5d metals on a site (21 in Si or Ge), this method was 0.12 eV off on average, or 10% of the gap (32% at worst), and mostly too high, where guessing mid-gap is 26% off. Any that it didn't find in the gap (6) count as at its edge. That passed our mark. The tests of the method as it's run here weren't blind: the calculation, and our rules for which values count, were refined after results on those cases had been seen, though nothing was fitted to them."}, "values": {"host_band_gap_eV": 1.58, "stable_charges": [2, 1, 0], "further_charges_may_be_stable": true, "transition_levels": [{"charges": "+2/+1", "above_valence_band_eV": 0.21, "below_conduction_band_eV": 1.36}, {"charges": "+1/0", "above_valence_band_eV": 0.82, "below_conduction_band_eV": 0.76}], "capture_of_a_carrier": {"check_of_the_relaxation_energy": {"method": "r²SCAN+rVV10 in VASP, on its own structures, corrected for each cell's size", "in_the_first_supercell_at_one_k_point_eV": 0.14, "in_128_atoms_with_four_k_points_eV": 0.14}, "charge_before": 2, "captures": "electron", "zero_phonon_line_eV": 1.36, "relaxation_energy_eV": 0.18, "mean_phonon_energy_meV": 16, "huang_rhys_factor": 10.9, "classical_barrier_to_nonradiative_capture_eV": 1.99, "emission_peak_if_radiative_eV": 1.19, "emission_width_at_300_K_eV": 0.23}}}, "DD-RSH-CAM": {"method": {"name": "DD-RSH-CAM supercell at one k-point, with the atoms relaxed from where r²SCAN+rVV10 left them after a search in PBEsol, and corrected for its size, with r²SCAN+rVV10's changes of energy in a larger supercell of 128 atoms at four k-points", "program": "Our DFT code, after the semilocal runs in VASP 6.6.1, with our own scripts for the search, the relaxations and the size correction", "known_error": "As it's run here, against 31 measured levels of 4d and 5d metals on a site (21 in Si or Ge), this method was 0.17 eV off on average, or 13% of the gap (32% at worst), and mostly too high, where guessing mid-gap is 25% off. Any that it didn't find in the gap (6) count as at its edge. That passed our mark. It gave no value for 2 more. The tests of the method as it's run here weren't blind: the calculation, and our rules for which values count, were refined after results on those cases had been seen, though nothing was fitted to them."}, "values": {"host_band_gap_eV": 1.96, "stable_charges": [2, 1, 0], "further_charges_may_be_stable": true, "transition_levels": [{"charges": "+2/+1", "above_valence_band_eV": 0.26, "below_conduction_band_eV": 1.71}, {"charges": "+1/0", "above_valence_band_eV": 0.74, "below_conduction_band_eV": 1.22}]}}}, "formation_energy_from_the_elements_in_mid_gap": {"about": "The guest comes from its element at 0 K, and any atom that it replaces returns to its own, so no compound limits their chemical potentials. The Fermi level is in the middle of HSE06's gap, and each method has its own lowest charge there. The elements have r²SCAN's structures and magnetic orders in each method, but for weak moments and moves worth under 0.05 eV, and any change that r²SCAN found in a larger supercell is added in each. Unless it's noted otherwise, the r²SCAN and rev-vdW-DF2 values are VASP's, shifted by our DFT code's difference from it on single points in r²SCAN. The HSE06 value comes from the same code and supercells as its levels, with no dispersion forces. The rev-vdW-DF2 value comes from single points in VASP on r²SCAN's structures and spins, at each charge within 0.5 eV of the lowest in r²SCAN. HSE06's and rev-vdW-DF2's formation energies haven't been checked against measurements. HSE06's value rests on elemental Re, and a hybrid is poorly suited to a metal with partly filled d bands.", "r²SCAN+rVV10": {"program": "VASP, shifted towards our DFT code", "charge": 1, "energy_eV": 4.31}, "HSE06": {"program": "our DFT code", "charge": 1, "energy_eV": 4.15, "by_charge_with_fermi_level_at_valence_band_top_eV": {"+2": 3.15, "+1": 3.36, "0": 4.18}}, "rev-vdW-DF2": {"program": "VASP, shifted towards our DFT code", "charge": 1, "energy_eV": 4.17}, "agreement": {"on_the_sign": "they agree", "spread_eV": 0.16, "spread_as_percent_of_the_mean_size": 4}}, "explaining_quantities": {"about": "These are for the first supercell, and the charges that came out stable, except those whose energy is only an estimate. Each functional relaxes from the last one's structure, and stops once it's predicted to gain under 8 meV more (16 in r²SCAN, after its first step), so distances may be a few hundredths of an Å off its own minimum, or still the last one's. One k-point can split bonds that should be equal, by as much as 6% for a soft centre in a narrow gap, and so a splitting of that size doesn't show a real distortion. A guest's move off its site may be false too. Orbitals are Kohn–Sham ones at the supercell's one k-point, which misses the band edges, and count from that functional's own valence-band top with no correction for the cell's charge, so they aren't transition levels. The nearest atoms needn't all be bonded.", "host_band_edges_on_r²SCAN+rVV10's_structure_with_the_mean_potentials_aligned": {"r²SCAN+rVV10": {"valence_band_top_eV": 0.0, "conduction_band_bottom_eV": 1.17}, "HSE06": {"valence_band_top_eV": -0.25, "conduction_band_bottom_eV": 1.32}}, "host_static_permittivity_in_r²SCAN_principal_values": [10.4, 10.4, 10.4], "r²SCAN+rVV10": {"moments_and_shares": "within VASP's atomic spheres", "nearest_atoms_of_the_replaced_atom_Å": {"Te": [2.81, 2.82, 2.83, 2.83]}, "by_charge": {"+2": {"is_settled": false, "nearest_atoms_Å": {"Te": [2.59, 2.59, 2.6, 2.6]}, "guest_off_its_site_Å": 0.03, "largest_move_of_a_host_atom_Å": 0.25, "the_cell's_moment_μB": 1, "moment_on_the_guest_μB": 0.73, "highest_filled_orbital": {"eV": 0.2, "percent_on_the_guest": 65}, "lowest_empty_orbital": {"eV": 0.53, "percent_on_the_guest": 69}}, "+1": {"nearest_atoms_Å": {"Te": [2.61, 2.61, 2.61, 2.61]}, "guest_off_its_site_Å": 0.05, "largest_move_of_a_host_atom_Å": 0.24, "the_cell's_moment_μB": 0, "highest_filled_orbital": {"eV": 0.32, "percent_on_the_guest": 67}, "lowest_empty_orbital": {"eV": 1.18, "percent_on_the_guest": 60}}, "0": {"nearest_atoms_Å": {"Te": [2.59, 2.59, 2.6, 2.6]}, "guest_off_its_site_Å": 0.09, "largest_move_of_a_host_atom_Å": 0.29, "percent_of_the_trapped_carrier_on_the_guest": 61}}}, "HSE06": {"moments_and_shares": "Hirshfeld's and Voronoi's, in our DFT code", "nearest_atoms_of_the_replaced_atom_Å": {"Te": [2.81, 2.82, 2.83, 2.83]}, "by_charge": {"+2": {"nearest_atoms_Å": {"Te": [2.57, 2.57, 2.57, 2.57]}, "guest_off_its_site_Å": 0.04, "largest_move_of_a_host_atom_Å": 0.28, "the_cell's_moment_μB": 1, "moment_on_the_guest_μB": 0.73, "highest_filled_orbital": {"eV": 0.05, "percent_on_the_guest": 40}, "lowest_empty_orbital": {"eV": 1.05, "percent_on_the_guest": 52}}, "+1": {"no_atom_moved_in_this_functional": true, "nearest_atoms_Å": {"Te": [2.61, 2.61, 2.61, 2.61]}, "guest_off_its_site_Å": 0.05, "largest_move_of_a_host_atom_Å": 0.24, "the_cell's_moment_μB": 0, "highest_filled_orbital": {"eV": 0.15, "percent_on_the_guest": 44}, "lowest_empty_orbital": {"eV": 1.7, "percent_on_the_guest": 44}}, "0": {"nearest_atoms_Å": {"Te": [2.75, 2.76, 2.78, 2.78]}, "guest_off_its_site_Å": 0.03, "largest_move_of_a_host_atom_Å": 0.07, "the_cell's_moment_μB": 5, "moment_on_the_guest_μB": 3.91, "highest_filled_orbital": {"eV": 0.45, "percent_on_the_guest": 31}, "lowest_empty_orbital": {"eV": 2.41, "percent_on_the_guest": 38}}}}, "DD-RSH-CAM": {"moments_and_shares": "Hirshfeld's and Voronoi's, in our DFT code", "nearest_atoms_of_the_replaced_atom_Å": {"Te": [2.81, 2.82, 2.83, 2.83]}, "by_charge": {"+2": {"nearest_atoms_Å": {"Te": [2.61, 2.61, 2.61, 2.62]}, "guest_off_its_site_Å": 0.07, "largest_move_of_a_host_atom_Å": 0.26, "the_cell's_moment_μB": 3, "moment_on_the_guest_μB": 2.45, "highest_filled_orbital": {"eV": -0.12, "percent_on_the_guest": 24}, "lowest_empty_orbital": {"eV": 1.27, "percent_on_the_guest": 37}}, "+1": {"nearest_atoms_Å": {"Te": [2.69, 2.69, 2.72, 2.73]}, "guest_off_its_site_Å": 0.02, "largest_move_of_a_host_atom_Å": 0.17, "the_cell's_moment_μB": 4, "moment_on_the_guest_μB": 3.34, "highest_filled_orbital": {"eV": 0.09, "percent_on_the_guest": 25}, "lowest_empty_orbital": {"eV": 1.22, "percent_on_the_guest": 37}}, "0": {"nearest_atoms_Å": {"Te": [2.76, 2.77, 2.8, 2.8]}, "guest_off_its_site_Å": 0.04, "largest_move_of_a_host_atom_Å": 0.06, "the_cell's_moment_μB": 5, "moment_on_the_guest_μB": 4.04, "highest_filled_orbital": {"eV": 0.33, "percent_on_the_guest": 24}, "lowest_empty_orbital": {"eV": 2.86, "percent_on_the_guest": 18}}}}}, "structure": {"host": {"relaxed_in": "r²SCAN+rVV10", "relaxed_by": "our DFT code", "cell": {"a": 6.517}, "sites": [["Cd", "4a", 0, 0, 0], ["Te", "4c", 0.25, 0.25, 0.25]], "starting_structure": "a measured one from the Crystallography Open Database"}, "defect_in_r²SCAN+rVV10": {"supercell_vectors_Å": [[9.775, 0.0, -9.775], [0.0, 9.775, -9.775], [9.775, 9.775, 0.0]], "the_16_nearest_atoms_from_the_guest_by_charge_Å": {"+2, not settled": [["Te", 1.48, 1.52, 1.48], ["Te", -1.48, 1.53, -1.48], ["Te", -1.52, -1.48, 1.5], ["Te", 1.53, -1.47, -1.5], ["Cd", -3.27, -3.24, -0.05], ["Cd", 3.28, -3.24, 0.05], ["Cd", -0.06, -3.24, -3.28], ["Cd", 0.07, -3.24, 3.29], ["Cd", -3.27, 0.0, -3.27], ["Cd", -3.27, 0.1, 3.28], ["Cd", 3.28, 0.1, -3.28], ["Cd", 3.28, 0.0, 3.28], ["Cd", -3.27, 3.32, 0.06], ["Cd", 3.28, 3.32, -0.06], ["Cd", 0.08, 3.35, -3.31], ["Cd", -0.07, 3.35, 3.32]], "+1": [["Te", 1.52, -1.48, -1.51], ["Te", -1.51, -1.48, 1.52], ["Te", -1.49, 1.53, -1.49], ["Te", 1.49, 1.53, 1.5], ["Cd", -3.25, -3.21, -0.02], ["Cd", -0.01, -3.21, -3.25], ["Cd", 3.27, -3.2, 0.04], ["Cd", 0.03, -3.21, 3.27], ["Cd", -3.25, 0.02, -3.25], ["Cd", -3.25, 0.07, 3.26], ["Cd", 3.27, 0.08, -3.25], ["Cd", 3.26, 0.03, 3.26], ["Cd", 0.04, 3.3, -3.24], ["Cd", -3.25, 3.3, 0.03], ["Cd", 3.25, 3.3, -0.02], ["Cd", -0.03, 3.3, 3.26]], "0": [["Te", -1.47, -1.57, 1.44], ["Te", 1.44, -1.57, -1.48], ["Te", -1.57, 1.34, -1.58], ["Te", 1.56, 1.37, 1.57], ["Cd", -3.24, 3.12, -0.03], ["Cd", 3.23, 3.13, 0.01], ["Cd", -0.03, 3.12, -3.25], ["Cd", 0.01, 3.14, 3.24], ["Cd", -3.22, -0.11, 3.2], ["Cd", 3.2, -0.11, -3.22], ["Cd", 3.21, -3.29, -0.02], ["Cd", -0.02, -3.29, 3.21], ["Cd", -3.23, -3.29, 0.0], ["Cd", 0.0, -3.3, -3.23], ["Cd", 3.28, -0.11, 3.28], ["Cd", -3.3, -0.11, -3.3]]}}}, "notes": {"on all the methods": ["Charges from +3 to −3 were calculated, in a supercell of 54 atoms whose images lie 13.8 Å apart. There, at one mean-value k-point, away from Γ, VASP relaxed 52 defect structures with PBEsol, and then, with r²SCAN+rVV10, the best at each charge that the defect held. A relaxation stops, often at its first step in the second functional, once it is predicted to gain under 4 meV more in the first or 8 meV in the second (16 after its first step), and that gain is counted. One that runs out of steps may have up to 50 meV left. The size correction (after Kumagai and Oba) uses a static permittivity of 10.4. Of the structures in PBEsol, 20 began from random distortions, at charges of +3, +2, +1, 0 and −1. Where PBEsol left other forms near the best there, the lowest few were relaxed in r²SCAN+rVV10 too. That stage found no clearly lower state that is counted.", "Only the nearest neighbours are listed, so longer bonds may be left out.", "Every value leaves out spin–orbit coupling, which in r²SCAN+rVV10 narrows the host's gap by 0.26 eV (22%). It is strong in the 5d shell of Re, so any level or spin that involves that shell is less sure.", "The host was relaxed with its symmetry kept. On a coarser k-mesh that both codes took, VASP's gap with the supercell's PAW files differs from our DFT code's in HSE06 by −0.092 eV (−5.8%), and in DD-RSH-CAM by −0.060 eV (−3.1%). The conduction-band bottom is set by our DFT code's gap, so depths below it from VASP's cells would change by as much against VASP's own.", "DD-RSH-CAM's share of exact exchange comes from the electronic permittivity in r²SCAN, and wasn't made self-consistent. Fitted to the screening in the random-phase approximation on r²SCAN's bands, its inverse range is 1.14 Å⁻¹.", "The search can still miss a lower structure. In 91 settled defects of a random sample, twelve further random starting structures at each charge that they held lowered the least energy at some Fermi level by over 0.1 eV in 11, in r²SCAN's first supercell. The median of those falls was 0.4 eV (17% of the gap), and the largest 1.9 eV. Counting unstable charges too, 27 of 424 states fell by over 0.1 eV. This record's values include no such further random structures.", "To scale any error here, 0.1 eV is 6.3% of this crystal's gap in HSE06. The tests and other runs of ours that the methods' notes cite mostly used earlier builds of the programs."], "on r²SCAN+rVV10": ["At a charge of 0 and −3, HSE06's search found another spin lower, by up to 0.43 eV. That may not have been run or counted in r²SCAN, so its energy there may be too high, and a level wrong or missing.", "Aligned by the mean electrostatic potential, HSE06's valence-band top lies 0.25 eV below r²SCAN+rVV10's, and its conduction-band bottom 0.15 eV above r²SCAN+rVV10's, whose gap is 1.17 eV with the supercell's settings. Unless it is said below, a deep level stays put while those edges move, so its depth changes by that edge's shift.", "With r²SCAN+rVV10, VASP also relaxed the states that are stable or nearly so in a larger supercell, of 128 atoms whose images lie 18.4 Å apart, and corrected them likewise. That changed their energies by −0.03 eV at +3, −0.03 eV at +2, −0.03 eV at +1, +0.14 eV at 0, +0.08 eV at 0 with the electron trapped and +0.12 eV at −1. In that cell they and the perfect crystal were last relaxed with four k-points in place of one, which by itself changed their energies by up to 0.07 eV, except that a state with a trapped or a widely spread carrier kept one, and takes that change from a state without it. The results include those changes, while the structures and the relaxation that follows a capture are the first cell's. Any other charge takes the change of the nearest one that was repeated without a trapped carrier. Counting from the valence-band top, the first cell alone gave (+2/+1) at 0.31 eV; (+1/0) at 1.13 eV. A still larger cell might move (+1/0) by up to as much again, either way.", "At the level (+1/0) the electron is localised on a single Re (one with 4 Te neighbours). Its energy is taken from the orbital that it fills, in the distorted cell with that orbital empty, since r²SCAN would spread it out, and moves with the conduction-band bottom from r²SCAN to HSE06. It isn't known whether the defect can turn negative, since no starting structure put a second electron into the first one's distortion.", "At a charge of +2, with one unpaired electron and 85% of the atoms' spin on one Re, it has 4 Te at 2.59 Å, where Cd had 4 Te at 2.82 Å. At a charge of +1, it has 4 Te at 2.61 Å, where Cd had 4 Te at 2.82 Å. At a charge of 0 the defect has the localised electron. 61% of its orbital is on one Re. The Re's 4 bonds to Te, of 2.61 Å, shorten by 0.01 Å.", "At a charge of 0 the defect can capture a hole from the valence-band top, which frees 1.25 eV. The atoms then move, by 4.2 amu^½ Å in mass-weighted distance, and give 0.23 eV to phonons, so the emission peaks at 1.03 eV. Of that relaxation, 0.07 eV is the correction for the cell's size, mostly for the ions' polarisation beyond it. The motion and its forces are only those within the cell. By the forces that set off that motion, the phonons' mean energy is 13 meV, and so the Huang–Rhys factor is 17. That makes the band 0.13 eV wide at half its height in the cold, and 0.26 eV at 300 K. The two states' parabolas cross 1.2 eV up, which is the classical barrier to capture without light. Any error in HSE06's gap passes into these energies. Stiff modes rule the phonons' mean energy, so the Huang–Rhys factor is a lower bound. This isn't the light of a transition within Re's own d or f shells, which wasn't calculated. In our tests of an earlier version of this method in GaN, emission peaks were 0.15 to 0.9 eV too low, or 4 to 26% of its gap. This capture's relaxation rests on one k-point in the first supercell, and has no usable check on more. ", "Where Re has a partly filled d or f shell, its levels are less sure, since r²SCAN misplaces such a shell. The spin isn't settled, since in the first supercell, with three unpaired electrons the charge of +2 lies only about 0.04 eV higher than with one.", "With the Fermi level at the valence-band top, the formation energy is 8.27 eV at a charge of −2 and 11.17 eV at −3. By these runs those charges are never stable, and in a larger cell the defect may not keep them.", "The chemical potentials rest on energies at 0 K in r²SCAN+rVV10, by our DFT code, of the elements, the host and any competing phases, each relaxed within its symmetry and searched for lower magnetic states in small cells. Those phases were picked from lists of known and predicted crystals by earlier calculations and learned potentials' estimates, so one may have been missed. Unmeasured cells that seem to be only the host with a little of the guest weren't counted."], "on HSE06": ["Our DFT code then relaxed the perfect cell and 14 of the defect's structures in HSE06, on the same lattice but without dispersion forces. The perfect cell's atoms hardly moved. The valence-band top is the perfect cell's highest level, moved by HSE06's step from its k-point to the true top, and the gap of 1.6 eV is HSE06's by our DFT code.", "At each structure's end our DFT code searched for a lower electronic state, with the net spin free. The atoms were held in that search, so it can miss a state that is lower only once they have moved. At a charge of 0 the state that counts is that search's, with five unpaired electrons, and lies 0.43 eV below the state with one unpaired electron from which the search began, which is part of its gain on relaxing. At a charge of −1 the state that counts is that search's, with four unpaired electrons, and lies 0.17 eV below the state with two unpaired electrons from which the search began, which is part of its gain on relaxing. At a charge of −3 the state that counts is that search's, with two unpaired electrons, and lies 0.24 eV below the state with no net spin from which the search began, which is part of its gain on relaxing.", "At a charge of +2 the defect was also relaxed from the structure and spin that it has in DD-RSH-CAM, which gave no clearly lower state that it holds tightly. At a charge of +1 the defect was also relaxed from the structure and spin that it has in DD-RSH-CAM, which gave no clearly lower state that it holds tightly.", "With r²SCAN+rVV10, VASP also relaxed the states that are stable or nearly so in a larger supercell, of 128 atoms whose images lie 18.4 Å apart, and corrected them likewise. That changed their energies by −0.03 eV at +3, −0.03 eV at +2, −0.03 eV at +1, +0.08 eV at 0 and +0.12 eV at −1. In that cell they and the perfect crystal were last relaxed with four k-points in place of one, which by itself changed their energies by up to 0.07 eV, except that a state with a trapped or a widely spread carrier kept one, and takes that change from a state without it. HSE06 wasn't run in that cell, and its energies at those charges are given the same changes. A still larger cell might move a level by up to as much again, either way. Any other charge takes the change of the nearest one that was repeated without a trapped carrier. Where its own electron is spread and not trapped, that state takes the change of the one without it.", "As the Fermi level rises through the gap, the defect's charge goes from +2 to +1, then 0. (+2/+1) lies 0.21 eV above the valence-band top and 1.36 eV below the conduction-band bottom. (+1/0) lies 0.82 eV above the valence-band top and 0.76 eV below the conduction-band bottom. No negative state was found to be stable in the gap (but no starting structure put a second electron into the first one's distortion).", "Counting from the valence-band top, the study from r²SCAN+rVV10's energies, in the same gap, has (+2/+1) at 0.31 eV; (+1/0) at 1.25 eV. That study's energy at a charge of 0 isn't plain r²SCAN's, whose self-interaction tends to spread a carrier. The trapped electron's energy is taken from its orbital, as calculated in the same structure without that carrier.", "At a charge of +2, with one unpaired electron and 72% of the atoms' spin on one Re, it has 4 Te at 2.57 Å, where Cd had 4 Te at 2.82 Å. At a charge of +1, it has 4 Te at 2.61 Å, where Cd had 4 Te at 2.82 Å. At a charge of 0, with five unpaired electrons and 78% of the atoms' spin on one Re, it has 4 Te at 2.75 to 2.78 Å, where Cd had 4 Te at 2.82 Å.", "The defect's own relaxation in HSE06 gained 0.01 eV at +3, 0.01 eV at +2, 0.00 eV at +1, 0.44 eV at 0, 0.17 eV at −1, 0.00 eV at −2 and 0.25 eV at −3. With self-interaction taken out, the study in r²SCAN traps an electron 0.32 eV from the conduction-band bottom, at a charge of 0. Methods can differ by half an eV or more on such a carrier, even on one structure.", "At a charge of +2 the defect can capture an electron from the conduction-band bottom, which frees 1.36 eV. The atoms then move, by 2.6 amu^½ Å in mass-weighted distance, and give 0.18 eV to phonons, so the emission peaks at 1.19 eV. Of that relaxation, 0.04 eV is the correction for the cell's size, mostly for the ions' polarisation beyond it. The motion and its forces are only those within the cell. By the forces that set off that motion, the phonons' mean energy is 16 meV, and so the Huang–Rhys factor is 11. That makes the band 0.13 eV wide at half its height in the cold, and 0.23 eV at 300 K. The two states' parabolas cross 2.0 eV up, which is the classical barrier to capture without light. Any error in HSE06's gap passes into these energies. Stiff modes rule the phonons' mean energy, so the Huang–Rhys factor is a lower bound. This isn't the light of a transition within Re's own d or f shells, which wasn't calculated. This hybrid's light, as it's calculated here, wasn't checked against measurement.", "Where Re has a partly filled d or f shell, its levels are less sure, since its starting structures and spins come from semilocal functionals, and a hybrid too can misplace such a shell. That near the valence-band top, and at so high a charge, (+2/+1) may not lie in the gap at all, given the error of the correction for the cell's size."], "on DD-RSH-CAM": ["Our DFT code then relaxed the perfect cell and twelve of the defect's structures in DD-RSH-CAM, on the same lattice but without dispersion forces. The perfect cell's atoms hardly moved. The valence-band top is the perfect cell's highest level, moved by DD-RSH-CAM's step from its k-point to the true top, and the gap of 2.0 eV is DD-RSH-CAM's by our DFT code. DD-RSH-CAM's share of exact exchange falls from 100% at short range to 13% at long range, which is the inverse of the crystal's electronic permittivity, and is half way between at 0.4 Å.", "At each structure's end our DFT code searched for a lower electronic state, with the net spin free. The atoms were held in that search, so it can miss a state that is lower only once they have moved. At a charge of +1 the state that counts is that search's, with four unpaired electrons, and lies 0.34 eV below the state with two unpaired electrons from which the search began, which is part of its gain on relaxing. At a charge of 0 the state that counts is that search's, with five unpaired electrons, and lies 0.80 eV below the state with one unpaired electron from which the search began, which is part of its gain on relaxing. At a charge of −1 the state that counts is that search's, with four unpaired electrons, and lies 0.36 eV below the state with two unpaired electrons from which the search began, which is part of its gain on relaxing. At a charge of −2 the state that counts is that search's, with three unpaired electrons, and lies 0.26 eV below the state with one unpaired electron from which the search began, which is part of its gain on relaxing. At a charge of −3 it found a state 0.21 eV lower, with a net moment of 2.0 μB, which isn't counted, since a carrier is in a band or a wide orbital there, which gains too much by exchange with itself in so small a cell.", "With r²SCAN+rVV10, VASP also relaxed the states that are stable or nearly so in a larger supercell, of 128 atoms whose images lie 18.4 Å apart, and corrected them likewise. That changed their energies by −0.03 eV at +3, −0.03 eV at +2, −0.03 eV at +1, +0.08 eV at 0 and +0.12 eV at −1. In that cell they and the perfect crystal were last relaxed with four k-points in place of one, which by itself changed their energies by up to 0.07 eV, except that a state with a trapped or a widely spread carrier kept one, and takes that change from a state without it. DD-RSH-CAM wasn't run in that cell, and its energies at those charges are given the same changes. A still larger cell might move a level by up to as much again, either way. Any other charge takes the change of the nearest one that was repeated without a trapped carrier. Where its own electron is spread and not trapped, that state takes the change of the one without it.", "As the Fermi level rises through the gap, the defect's charge goes from +2 to +1, then 0. (+2/+1) lies 0.26 eV above the valence-band top and 1.71 eV below the conduction-band bottom. (+1/0) lies 0.74 eV above the valence-band top and 1.22 eV below the conduction-band bottom. No negative state was found to be stable in the gap (but no starting structure put a second electron into the first one's distortion).", "Counting from the valence-band top, the study from r²SCAN+rVV10's energies, in HSE06's gap of 1.6 eV, has (+2/+1) at 0.31 eV; (+1/0) at 1.25 eV. That puts (+2/+1) 1.26 eV and (+1/0) 0.32 eV below HSE06's conduction-band bottom. That study's energy at a charge of 0 isn't plain r²SCAN's, whose self-interaction tends to spread a carrier. The trapped electron's energy is taken from its orbital, as calculated in the same structure without that carrier.", "At a charge of +2, with three unpaired electrons and 81% of the atoms' spin on one Re, it has 4 Te at 2.61 Å, where Cd had 4 Te at 2.82 Å. At a charge of +1, with four unpaired electrons and 83% of the atoms' spin on one Re, it has 4 Te at 2.69 to 2.73 Å, where Cd had 4 Te at 2.82 Å. At a charge of 0, with five unpaired electrons and 81% of the atoms' spin on one Re, it has 4 Te at 2.76 to 2.80 Å, where Cd had 4 Te at 2.82 Å.", "The defect's own relaxation in DD-RSH-CAM gained 0.01 eV at +3, 0.01 eV at +2, 0.35 eV at +1, 0.82 eV at 0, 0.36 eV at −1, 0.26 eV at −2 and 0.02 eV at −3. With self-interaction taken out, the study in r²SCAN traps an electron 0.32 eV from the conduction-band bottom, at a charge of 0. Methods can differ by half an eV or more on such a carrier, even on one structure.", "At a charge of 0 the defect can capture a hole from the valence-band top, which frees 0.74 eV. The atoms then move, by 3.1 amu^½ Å in mass-weighted distance, and give 0.28 eV to phonons, so the emission peaks at 0.47 eV. Of that relaxation, 0.06 eV is the correction for the cell's size, mostly for the ions' polarisation beyond it. The motion and its forces are only those within the cell. The two states' parabolas cross 0.20 eV up, which is the classical barrier to capture without light. Any error in DD-RSH-CAM's gap passes into these energies. With the atoms held, the captured hole's level lies near its band as the supercell's own run has that, which needn't be at the edge from which these energies count. So it may be mixed with that band's states, which would weaken the forces, and the phonons' energy, the Huang–Rhys factor and any emission's width aren't settled. This isn't the light of a transition within Re's own d or f shells, which wasn't calculated. This hybrid's light, as it's calculated here, wasn't checked against measurement. This capture's relaxation rests on one k-point in the first supercell, and has no usable check on more. ", "Where Re has a partly filled d or f shell, its levels are less sure, since its starting structures and spins come from semilocal functionals, and a hybrid too can misplace such a shell. That near the valence-band top, and at so high a charge, (+2/+1) may not lie in the gap at all, given the error of the correction for the cell's size."]}, "run_times": ["HSE06 single point, with a search for lower states, in our DFT code (54 atoms): 19 s on one H200.", "HSE06 relaxation, with a search for lower states, in our DFT code (54 atoms): 15 s on one H200.", "HSE06 band edges of the host in our DFT code (2 atoms): 6 s on 16 vCPUs (AMD EPYC).", "HSE06 relaxation, with a search for lower states, in our DFT code, 14 runs (54 atoms): 808 to 4,115 s each on 8 vCPUs (AMD EPYC, Intel Xeon).", "DD-RSH-CAM single point, with a search for lower states, in our DFT code (54 atoms): 28 s on one H200.", "DD-RSH-CAM relaxation, with a search for lower states, in our DFT code (54 atoms): 22 s on one H200.", "DD-RSH-CAM band edges of the host in our DFT code (2 atoms): 7 s on 16 vCPUs (AMD EPYC).", "DD-RSH-CAM relaxation, with a search for lower states, in our DFT code, 12 runs (54 atoms): 1,334 to 13,327 s each on 8 vCPUs (AMD EPYC, Intel Xeon).", "HSE06 single point, with a search for lower states, in our DFT code (54 atoms): 217 s on 8 vCPUs (AMD EPYC).", "DD-RSH-CAM single point, with a search for lower states, in our DFT code (54 atoms): 1,141 s on 8 vCPUs (Intel Xeon).", "HSE06 single point of a reference in our DFT code, 2 runs (2 atoms): 20 to 24 s each on 8 vCPUs (AMD EPYC).", "r²SCAN+rVV10 single point, with a search for lower states, in our DFT code, 4 runs (54 atoms): 55 to 1,765 s each on 8 vCPUs (AMD EPYC, Intel Xeon).", "r²SCAN+rVV10 single point of a reference in our DFT code, 2 runs (2 atoms): 4 to 6 s each on 8 vCPUs (AMD EPYC).", "G₀W₀ of the host in our DFT code (2 atoms): 39 s on 16 vCPUs (Intel Xeon).", "G₀W₀ of a doped supercell in our DFT code (54 atoms): 369 s on 16 vCPUs (Intel Xeon)."]}